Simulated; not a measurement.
{"formula": "Ca3Ce2ThAs6", "space_group": "C2/m", "property": "orbital make-up of the electronic states", "method": {"name": "r²SCAN+rVV10, with Löwdin's projections of the states", "program": "our DFT code", "known_error": "In our tests on 61 crystals, our DFT code and VASP agreed within 0.05 eV on a centre and 1 point on a share nine times in ten, but another choice of orbitals often changes a share by 10 to 60% of itself, and typically moves a centre by 0.1 eV, or by 0.3 for an early metal's d and 0.7 for a metal's p."}, "notes": ["Our DFT code projects the states on free atoms' orbitals, made orthogonal by Löwdin's method, and our own script averages over energy, so counts and shares are approximate.", "A shell's centre is the mean energy of the middle 80% of its filled states, over all its element's atoms, and its marks are the means around their 10% and 90% points. Its count includes its share of the bonds, so a formally empty shell has one too.", "Energies are from the valence-band top, and states are counted down to −12 eV, or −17 for Ce 5d, Th 6d, As 4s and As 4p. A shell may have gaps between its marks, so its centre is a mean and needn't be a level. Weight in a distant band can pull a mark far out, and the centre too.", "The shares of the highest filled and the lowest empty state are means over any states that are degenerate with them. Those within 0.3 eV can differ, since a flatter band nearby can outweigh that state.", "In reality the 5f states of Th are much changed by spin–orbit coupling and by correlation, which are left out, so their figures are only a rough guide.", "The rest of the states lies in shells that aren't named, such as most elements' outer s, or in no orbital, as between the atoms. Most metals' empty p shells aren't projected on, so their neighbours' counts and shares take in part of that weight.", "The empty d shell of Ca is projected on for the shares, and not for the counts.", "The d shells of Ca, Ce and Th are wide enough to take in part of the neighbours' states, so their weight in the filled states can be too high.", "The f shell of Th is empty in the free atom, so its count is mixed in from other states, and its weight in the filled states depends much on the projection.", "These states are calculated without spin–orbit coupling, which would split Ce 4f, Th 5f and Th 6d.", "The remaining notes are on the crystal's structure and ground state.", "r²SCAN leaves the 4f electron of trivalent Ce at the Fermi level, which can make an insulator a metal. A partly filled 4f shell has several states in r²SCAN, and a calculation can end in one that is up to 0.1 eV per atom above the lowest."], "caution": "The crystal's structure or ground state is in some doubt; see the notes after the results.", "structure": {"cell": {"a": 7.353, "b": 12.74, "c": 7.241, "beta": 109.79}, "sites": [["Ca", "2a", 0, 0, 0], ["Ca", "4g", 0, 0.3337, 0], ["Ce", "4h", 0, 0.1668, 0.5], ["Th", "2d", 0, 0.5, 0.5], ["As", "4i", 0.2418, 0, 0.7376], ["As", "8j", 0.2478, 0.3313, 0.7371]], "relaxed_in": "r²SCAN+rVV10", "starting_structure": "a calculated one from the Alexandria database"}, "values": {"filled_shells": {"Ce 5d": {"electrons_per_atom": 2.3, "centre_eV": null, "lower_mark_eV": null, "upper_mark_eV": -0.8}, "Ce 4f": {"electrons_per_atom": 1.0, "centre_eV": -0.53, "lower_mark_eV": -1.5, "upper_mark_eV": -0.2}, "Th 6d": {"electrons_per_atom": 2.5, "centre_eV": null, "lower_mark_eV": null, "upper_mark_eV": -0.9}, "Th 5f": {"electrons_per_atom": 0.5, "centre_eV": -0.83, "lower_mark_eV": -4.0, "upper_mark_eV": -0.2}, "As 4s": {"electrons_per_atom": 1.6, "centre_eV": -9.37, "lower_mark_eV": -9.8, "upper_mark_eV": -8.6}, "As 4p": {"electrons_per_atom": 4.1, "centre_eV": -1.32, "lower_mark_eV": -2.6, "upper_mark_eV": -0.4}}, "shares_within_0.3_eV_of_the_valence_band_top_percent": {"As 4p": 58, "Ce 4f": 26, "Ca 3d": 7, "Th 5f": 5, "Ce 5d": 2, "Th 6d": 1, "the rest": 2}, "shares_within_0.3_eV_of_the_conduction_band_bottom_percent": {"Ce 4f": 94, "Ca 3d": 2, "Ce 5d": 1, "As 4p": 1, "Th 6d": 1}, "shares_of_the_highest_filled_state_percent": {"As 4p": 48, "Ce 4f": 46, "Th 5f": 5, "the rest": 1}, "shares_of_the_lowest_empty_state_percent": {"Ce 4f": 93, "Th 6d": 3, "Ca 3d": 2, "Ce 5d": 1, "As 4p": 1, "the rest": 1}}, "ground_state": {"method": "r²SCAN+rVV10", "program": "our DFT code", "energy_above_hull_meV_per_atom": 1, "magnetic_order": "none"}, "notes_on_the_results": {"notes": ["Part of Ce 5d lies far down, among the s bands, which pull its lower mark down to −8.8 eV, and can pull its centre too, which comes out at −2.28 eV, so neither is given as a value.", "Part of Th 6d lies far down, among the s bands, which pull its lower mark down to −9.1 eV, and can pull its centre too, which comes out at −2.44 eV, so neither is given as a value.", "The remaining notes are on the crystal's structure and ground state.", "At its size, the gap in r²SCAN+rVV10 is typically 20 to 40% too narrow, by our tests, and can be under half the real one.", "Its Ce comes out tetravalent, with no moment, which is doubtful in a compound without N, O, F or Cl: in our tests Ce was trivalent in all 30 such compounds that had a gap and a measured structure, though most of their formulas ask for that. So the real crystal, if it exists, may have moments on Ce, and then a narrower gap or none, whatever the method's usual error."]}, "run_times": {"this_property": ["Our DFT code, r²SCAN+rVV10 single point with density of states, 2 runs (12 atoms, 5×5×5 k-mesh, 648-point k-mesh for the density of states): 45 to 46 s each on 16 vCPUs (AMD EPYC).", "Of these, the runs added for the analysis of the shells (methods run: r²SCAN+rVV10) used 12 vCPU-minutes.", "Of these, the runs added for the analysis of the band edges (methods run: r²SCAN+rVV10) used 12 vCPU-minutes.", "A calculation may also rest on runs that weren't added for it."]}}